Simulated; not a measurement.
{"material": "amorphous Ti₀.₈B₀.₂O₁.₆₃N₀.₁₈ on SiGe", "family": "amorphous insulators on silicon, germanium and other cubic channels", "design": {"channel": "SiGe", "host": "Ti", "guest": "B", "share": 0.2, "nitrogen": 0.1}, "what": "one periodic stack of amorphous Ti₀.₈B₀.₂O₁.₆₃N₀.₁₈ and SiGe(001), with two interfaces", "formula": "Ti36B9Ge44N9O88Si44", "method": "A stack is periodic, with two abrupt interfaces on SiGe(001), and has no native oxide, interlayer, hydrogen or fixed charge. The insulator has just enough extra anions to take the electrons of the faces' cut bonds. The channel is an unstrained, ordered cell of eight atoms, and not a random alloy. The insulator was melted and quenched between the faces by the learned potential PET-MAD, with every mass set to 25 u, under restraints that keep the channel whole, its back bonds free of anions, the anions apart and the film unpolarised. Then r²SCAN relaxed it for up to about eight steps at one k-point, with the channel's inner planes held, and lined up the two sides by the potentials at their atoms. The insulator's edges are medians over 6 cells of the glass alone, which PET-MAD quenched and r²SCAN relaxed. They are from PBE0 with 1/ε∞ of exact exchange, in one snapshot of PET-MAD's zero-point and 300 K vibrations. The channel's edges are HSE06's at r²SCAN's lattice, with the valence edge raised as spin–orbit coupling raises r²SCAN's. The code is our DFT code, but for the channel's lattice and spin–orbit shift and the glass's ε∞, which are VASP's.", "check_against_measurements": {"summary": "This method failed its check, against internal photoemission from one group on 12 channels and photoemission from seven groups on silicon. Between channels, a change in the insulator's conduction edge over the channel's valence edge was 0.68 eV off (root mean square), where 0.5 was allowed and predicting no change gives 0.70. A change of insulator was 0.69 eV off for electrons, against 0.64, and 0.87 for holes, against 0.92. Without silica, both were about twice as far off as predicting no change. Against internal photoemission, the conduction edges of insulators other than silica lay 0.5 eV too low on silicon, on average, and 0.5 eV too high on germanium. Barriers for holes were 0.7 eV too high on average, and Al₂O₃'s and HfO₂'s on silicon 0.9 to 2.3 eV too high. Nine of the alloy channels weren't compared, SiGe among them. The channel's gap, which the barrier for electrons subtracts, is unchecked, as are the density, the permittivity and the bonds.", "properties": {}}, "caveats": ["The potential feels no long-range field, and it sets where the ions near the interface end up, and so the interface's dipole. Melting eight pairs again in r²SCAN moved their mean barriers by up to 0.7 eV, and the standard errors leave that out.", "A stack has a gap if r²SCAN gives it over 0.3 eV at its one k-point. The others are averaged in, and the mean is unsound if they are the majority.", "By our own rule, a cell is partly crystallised if its cations' strongest Bragg peak is over half a perfect crystal's. Glassy ones have 0.15 to 0.4 of it, and some lie between.", "The hybrid's gaps of these glasses can miss those of real films by about 2 eV either way. Silica's is 9.9 eV against a measured 8.9 (Afanas'ev and Stesmans, 2000)."], "this_stack": {"electron_barrier_ev": null, "hole_barrier_ev": null, "r2scan_gap_at_one_k_point_ev": 0.241}, "mean_of_all_stacks": {"electron_barrier_ev": null, "hole_barrier_ev": null, "percent_with_a_gap": 40.0}, "partly_crystallised": false, "strongest_bragg_peak_of_the_cations": 0.198, "mean_atom_of_the_channel_faces": {"bonds_to_insulator_anions": 2.062, "bonds_to_insulator_cations": 0.062, "bonds_along_the_face": 0.0, "share_with_under_four_bonds": 0.062}, "largest_force_left_ev_angstrom": 0.193, "quench_ps": 14.4, "structure_from_learned_potential": {"lattice_angstrom": [[11.106, 0.0, 0.0], [0.0, 11.106, 0.0], [0.0, 0.0, 30.607]], "sites_fractional": [["Si", 0.0191, 0.0189, 0.4476], ["Ge", 0.2298, 0.2237, 0.4561], ["Si", 0.9683, 0.4756, 0.4592], ["Ge", 0.2696, 0.7587, 0.4525], ["Si", 0.4802, 0.9673, 0.4562], ["Ge", 0.7688, 0.2567, 0.4462], ["Si", 0.5653, 0.506, 0.4726], ["Ge", 0.7361, 0.7443, 0.4511], ["Si", 0.1221, 0.3809, 0.4136], ["Ge", 0.3815, 0.1181, 0.4114], ["Si", 0.125, 0.872, 0.4075], ["Ge", 0.3945, 0.6084, 0.4124], ["Si", 0.6137, 0.3786, 0.4107], ["Ge", 0.8863, 0.1234, 0.4012], ["Si", 0.6161, 0.8749, 0.406], ["Ge", 0.879, 0.62, 0.4094], ["Si", 0.0101, 0.2578, 0.3624], ["Ge", 0.2486, 0.0007, 0.3633], ["Si", 0.0021, 0.7476, 0.3637], ["Ge", 0.2488, 0.5033, 0.3659], ["Si", 0.4997, 0.2488, 0.3649], ["Ge", 0.7455, 0.9995, 0.3623], ["Si", 0.4977, 0.7443, 0.3629], ["Ge", 0.7435, 0.4989, 0.3638], ["Si", 0.1223, 0.125, 0.3175], ["Ge", 0.3778, 0.375, 0.3175], ["Si", 0.1223, 0.625, 0.3175], ["Ge", 0.3778, 0.875, 0.3175], ["Si", 0.6223, 0.125, 0.3175], ["Ge", 0.8778, 0.375, 0.3175], ["Si", 0.6223, 0.625, 0.3175], ["Ge", 0.8778, 0.875, 0.3175], ["Si", 0.0027, 0.0, 0.2721], ["Ge", 0.2472, 0.25, 0.2721], ["Si", 0.0027, 0.5, 0.2721], ["Ge", 0.2472, 0.75, 0.2721], ["Si", 0.5027, 0.0, 0.2721], ["Ge", 0.7472, 0.25, 0.2721], ["Si", 0.5027, 0.5, 0.2721], ["Ge", 0.7472, 0.75, 0.2721], ["Si", 0.1223, 0.375, 0.2268], ["Ge", 0.3778, 0.125, 0.2268], ["Si", 0.1223, 0.875, 0.2268], ["Ge", 0.3778, 0.625, 0.2268], ["Si", 0.6223, 0.375, 0.2268], ["Ge", 0.8778, 0.125, 0.2268], ["Si", 0.6223, 0.875, 0.2268], ["Ge", 0.8778, 0.625, 0.2268], ["Si", 0.0027, 0.25, 0.1814], ["Ge", 0.2472, 0.0, 0.1814], ["Si", 0.0027, 0.75, 0.1814], ["Ge", 0.2472, 0.5, 0.1814], ["Si", 0.5027, 0.25, 0.1814], ["Ge", 0.7472, 0.0, 0.1814], ["Si", 0.5027, 0.75, 0.1814], ["Ge", 0.7472, 0.5, 0.1814], ["Si", 0.1223, 0.125, 0.1361], ["Ge", 0.3778, 0.375, 0.1361], ["Si", 0.1223, 0.625, 0.1361], ["Ge", 0.3778, 0.875, 0.1361], ["Si", 0.6223, 0.125, 0.1361], ["Ge", 0.8778, 0.375, 0.1361], ["Si", 0.6223, 0.625, 0.1361], ["Ge", 0.8778, 0.875, 0.1361], ["Si", 0.0006, 0.0035, 0.0897], ["Ge", 0.2475, 0.2482, 0.0867], ["Si", 0.0005, 0.5033, 0.0887], ["Ge", 0.2485, 0.7475, 0.0929], ["Si", 0.4943, 0.0098, 0.0903], ["Ge", 0.75, 0.2462, 0.0901], ["Si", 0.5025, 0.5012, 0.0903], ["Ge", 0.7471, 0.7485, 0.0886], ["Si", 0.1213, 0.3808, 0.0412], ["Ge", 0.3885, 0.1394, 0.038], ["Si", 0.1222, 0.8703, 0.0496], ["Ge", 0.3805, 0.6302, 0.0462], ["Si", 0.6254, 0.3756, 0.0474], ["Ge", 0.8792, 0.1268, 0.0406], ["Si", 0.6164, 0.8825, 0.0482], ["Ge", 0.8686, 0.617, 0.0413], ["Si", 0.9808, 0.2765, 0.996], ["Ge", 0.2669, 0.9711, 0.0018], ["Si", 0.0142, 0.7356, 0.0039], ["Ge", 0.2335, 0.5386, 0.9964], ["Si", 0.5608, 0.2634, 0.9866], ["Ge", 0.7213, 0.0138, 0.9966], ["Si", 0.4828, 0.7765, 0.0035], ["Ge", 0.7558, 0.4651, 0.9873], ["O", 0.4123, 0.7274, 0.6915], ["Ti", 0.7118, 0.8604, 0.6871], ["Ti", 0.2402, 0.9939, 0.5931], ["N", 0.2898, 0.4545, 0.725], ["O", 0.8304, 0.476, 0.7698], ["Ti", 0.1197, 0.6886, 0.8311], ["B", 0.915, 0.3768, 0.7652], ["B", 0.822, 0.8077, 0.774], ["O", 0.0263, 0.5748, 0.8576], ["O", 0.0048, 0.3716, 0.8015], ["O", 0.682, 0.7223, 0.7234], ["O", 0.4859, 0.5716, 0.7603], ["N", 0.6657, 0.2519, 0.8778], ["O", 0.3154, 0.1299, 0.5711], ["O", 0.4448, 0.2821, 0.9537], ["Ti", 0.991, 0.2163, 0.7164], ["O", 0.7858, 0.6325, 0.5784], ["Ti", 0.5251, 0.9672, 0.7667], ["Ti", 0.7083, 0.4891, 0.8131], ["O", 0.8698, 0.2598, 0.755], ["O", 0.852, 0.8886, 0.7408], ["N", 0.8029, 0.4225, 0.8569], ["B", 0.8906, 0.9037, 0.5197], ["O", 0.1158, 0.8085, 0.8777], ["Ti", 0.4196, 0.4871, 0.5617], ["Ti", 0.061, 0.8969, 0.9229], ["O", 0.2967, 0.926, 0.8374], ["O", 0.6505, 0.1291, 0.5832], ["O", 0.5085, 0.1146, 0.6493], ["Ti", 0.9811, 0.4186, 0.8577], ["O", 0.9516, 0.2442, 0.6623], ["O", 0.8841, 0.3584, 0.4628], ["Ti", 0.5794, 0.1282, 0.8544], ["O", 0.0969, 0.596, 0.7697], ["O", 0.9901, 0.0529, 0.7032], ["Ti", 0.6319, 0.6564, 0.9166], ["O", 0.296, 0.5549, 0.942], ["O", 0.4568, 0.2999, 0.7276], ["O", 0.4047, 0.3255, 0.5666], ["O", 0.3662, 0.916, 0.6359], ["O", 0.0107, 0.0153, 0.8826], ["Ti", 0.0472, 0.1831, 0.8975], ["Ti", 0.9501, 0.5921, 0.7386], ["Ti", 0.0622, 0.7547, 0.6512], ["O", 0.7526, 0.8421, 0.809], ["O", 0.6455, 0.3581, 0.9551], ["O", 0.7731, 0.009, 0.6549], ["O", 0.454, 0.6416, 0.6055], ["O", 0.1814, 0.9688, 0.9509], ["O", 0.3791, 0.8634, 0.9836], ["O", 0.6744, 0.3901, 0.7118], ["Ti", 0.1408, 0.9711, 0.835], ["O", 0.5479, 0.0142, 0.4996], ["O", 0.9789, 0.5337, 0.5079], ["O", 0.9635, 0.8753, 0.6342], ["O", 0.2574, 0.5208, 0.5704], ["O", 0.8963, 0.2469, 0.8816], ["O", 0.375, 0.8738, 0.4696], ["O", 0.5892, 0.113, 0.7926], ["Ti", 0.1587, 0.4363, 0.7605], ["O", 0.9262, 0.9672, 0.4833], ["Ti", 0.6542, 0.6285, 0.6122], ["O", 0.1964, 0.8103, 0.6083], ["N", 0.0033, 0.4216, 0.5998], ["B", 0.6987, 0.4064, 0.6694], ["O", 0.8866, 0.3727, 0.9745], ["O", 0.0734, 0.8349, 0.7985], ["O", 0.7286, 0.3089, 0.6417], ["O", 0.962, 0.8137, 0.5347], ["Ti", 0.6194, 0.2628, 0.7449], ["O", 0.2824, 0.2618, 0.5087], ["O", 0.1118, 0.838, 0.7034], ["O", 0.3748, 0.9998, 0.745], ["O", 0.3234, 0.1973, 0.7967], ["O", 0.7495, 0.5704, 0.9431], ["O", 0.2074, 0.6266, 0.6531], ["Ti", 0.521, 0.3418, 0.9044], ["Ti", 0.4151, 0.4286, 0.7678], ["Ti", 0.9572, 0.0442, 0.6385], ["O", 0.1147, 0.1143, 0.4674], ["O", 0.6668, 0.7788, 0.6388], ["Ti", 0.3884, 0.7864, 0.8384], ["O", 0.4615, 0.7209, 0.8861], ["O", 0.4447, 0.5114, 0.5038], ["Ti", 0.1194, 0.7842, 0.5489], ["O", 0.5404, 0.514, 0.8978], ["O", 0.9945, 0.4198, 0.7277], ["O", 0.1886, 0.1319, 0.8641], ["N", 0.5671, 0.9245, 0.7096], ["B", 0.3327, 0.235, 0.5487], ["O", 0.9687, 0.8173, 0.9624], ["O", 0.7459, 0.9423, 0.9451], ["O", 0.0469, 0.2017, 0.9561], ["O", 0.1763, 0.9377, 0.5428], ["O", 0.687, 0.6441, 0.8319], ["O", 0.0452, 0.6488, 0.5912], ["O", 0.6633, 0.1578, 0.7077], ["Ti", 0.9273, 0.5444, 0.5654], ["O", 0.6152, 0.6408, 0.464], ["O", 0.6668, 0.4358, 0.5033], ["O", 0.7959, 0.3995, 0.5627], ["Ti", 0.2852, 0.2686, 0.85], ["Ti", 0.2969, 0.3102, 0.691], ["O", 0.6203, 0.9917, 0.8829], ["Ti", 0.5234, 0.7197, 0.7374], ["O", 0.4367, 0.1988, 0.8709], ["B", 0.6857, 0.4375, 0.5472], ["O", 0.2363, 0.3685, 0.6424], ["O", 0.1971, 0.7182, 0.5028], ["Ti", 0.6697, 0.1363, 0.6431], ["N", 0.1159, 0.0446, 0.7774], ["B", 0.7835, 0.3025, 0.8737], ["Ti", 0.1565, 0.5006, 0.6148], ["O", 0.7371, 0.1794, 0.4955], ["Ti", 0.3435, 0.728, 0.639], ["O", 0.2689, 0.407, 0.8052], ["B", 0.7171, 0.7625, 0.8423], ["O", 0.6953, 0.5212, 0.6535], ["O", 0.783, 0.9337, 0.5378], ["O", 0.5841, 0.3829, 0.7969], ["O", 0.2989, 0.1345, 0.69], ["O", 0.9605, 0.6522, 0.6847], ["Ti", 0.0307, 0.9182, 0.7438], ["O", 0.6192, 0.1302, 0.9812], ["O", 0.9007, 0.1459, 0.5921], ["Ti", 0.3695, 0.5693, 0.891], ["N", 0.4939, 0.8139, 0.7897], ["O", 0.8823, 0.7018, 0.7751], ["O", 0.1175, 0.3333, 0.8794], ["B", 0.693, 0.9136, 0.906], ["O", 0.1155, 0.6437, 0.9848], ["O", 0.5972, 0.486, 0.574], ["Ti", 0.4215, 0.0114, 0.68], ["N", 0.7092, 0.7941, 0.8871], ["O", 0.1587, 0.2627, 0.7307], ["O", 0.1152, 0.0552, 0.6227], ["N", 0.2815, 0.6515, 0.8401], ["Ti", 0.2521, 0.1161, 0.754], ["Ti", 0.6822, 0.0643, 0.5307], ["O", 0.3653, 0.4014, 0.8784], ["O", 0.5621, 0.7124, 0.9659], ["Ti", 0.883, 0.3036, 0.6065]]}, "structure_after_r2scan": {"lattice_angstrom": [[11.106, 0.0, 0.0], [0.0, 11.106, 0.0], [0.0, 0.0, 30.607]], "sites_fractional": [["Si", 0.0206, 0.0184, 0.4488], ["Ge", 0.2286, 0.2227, 0.4563], ["Si", 0.9673, 0.4771, 0.4573], ["Ge", 0.2697, 0.7678, 0.4536], ["Si", 0.4824, 0.9681, 0.4561], ["Ge", 0.7733, 0.2562, 0.4466], ["Si", 0.5679, 0.499, 0.4707], ["Ge", 0.7283, 0.7411, 0.4584], ["Si", 0.1229, 0.3795, 0.4148], ["Ge", 0.3806, 0.1186, 0.4125], ["Si", 0.1236, 0.8718, 0.4074], ["Ge", 0.384, 0.6249, 0.4088], ["Si", 0.6172, 0.373, 0.4099], ["Ge", 0.8869, 0.1212, 0.4013], ["Si", 0.6208, 0.8748, 0.4082], ["Ge", 0.8704, 0.6254, 0.4112], ["Si", 0.0101, 0.2573, 0.3626], ["Ge", 0.2491, 0.0001, 0.3635], ["Si", 0.9997, 0.7445, 0.3642], ["Ge", 0.2478, 0.4983, 0.3655], ["Si", 0.4983, 0.2464, 0.3647], ["Ge", 0.745, 0.9981, 0.3622], ["Si", 0.5044, 0.7501, 0.3629], ["Ge", 0.7459, 0.4986, 0.3638], ["Si", 0.1223, 0.125, 0.3175], ["Ge", 0.3778, 0.375, 0.3175], ["Si", 0.1223, 0.625, 0.3175], ["Ge", 0.3778, 0.875, 0.3175], ["Si", 0.6223, 0.125, 0.3175], ["Ge", 0.8778, 0.375, 0.3175], ["Si", 0.6223, 0.625, 0.3175], ["Ge", 0.8778, 0.875, 0.3175], ["Si", 0.0027, 0.0, 0.2721], ["Ge", 0.2472, 0.25, 0.2721], ["Si", 0.0027, 0.5, 0.2721], ["Ge", 0.2472, 0.75, 0.2721], ["Si", 0.5027, 0.0, 0.2721], ["Ge", 0.7472, 0.25, 0.2721], ["Si", 0.5027, 0.5, 0.2721], ["Ge", 0.7472, 0.75, 0.2721], ["Si", 0.1223, 0.375, 0.2268], ["Ge", 0.3778, 0.125, 0.2268], ["Si", 0.1223, 0.875, 0.2268], ["Ge", 0.3778, 0.625, 0.2268], ["Si", 0.6223, 0.375, 0.2268], ["Ge", 0.8778, 0.125, 0.2268], ["Si", 0.6223, 0.875, 0.2268], ["Ge", 0.8778, 0.625, 0.2268], ["Si", 0.0027, 0.25, 0.1814], ["Ge", 0.2472, 0.0, 0.1814], ["Si", 0.0027, 0.75, 0.1814], ["Ge", 0.2472, 0.5, 0.1814], ["Si", 0.5027, 0.25, 0.1814], ["Ge", 0.7472, 0.0, 0.1814], ["Si", 0.5027, 0.75, 0.1814], ["Ge", 0.7472, 0.5, 0.1814], ["Si", 0.1223, 0.125, 0.1361], ["Ge", 0.3778, 0.375, 0.1361], ["Si", 0.1223, 0.625, 0.1361], ["Ge", 0.3778, 0.875, 0.1361], ["Si", 0.6223, 0.125, 0.1361], ["Ge", 0.8778, 0.375, 0.1361], ["Si", 0.6223, 0.625, 0.1361], ["Ge", 0.8778, 0.875, 0.1361], ["Si", 0.9996, 0.0037, 0.0899], ["Ge", 0.2482, 0.2478, 0.0875], ["Si", 0.0034, 0.5021, 0.0895], ["Ge", 0.2496, 0.7467, 0.0932], ["Si", 0.495, 0.0086, 0.0904], ["Ge", 0.7482, 0.247, 0.0891], ["Si", 0.5047, 0.4983, 0.0902], ["Ge", 0.7467, 0.7495, 0.0901], ["Si", 0.1236, 0.3784, 0.0416], ["Ge", 0.3876, 0.1396, 0.0383], ["Si", 0.1246, 0.8732, 0.0504], ["Ge", 0.3825, 0.628, 0.0466], ["Si", 0.6229, 0.3742, 0.0439], ["Ge", 0.8766, 0.1235, 0.0395], ["Si", 0.6177, 0.8804, 0.0487], ["Ge", 0.8775, 0.6268, 0.0442], ["Si", 0.9803, 0.2757, 0.9979], ["Ge", 0.2678, 0.9714, 0.0035], ["Si", 0.0217, 0.7394, 0.0056], ["Ge", 0.2343, 0.5371, 0.998], ["Si", 0.5434, 0.2507, 0.9877], ["Ge", 0.7167, 0.0099, 0.9965], ["Si", 0.4818, 0.777, 0.005], ["Ge", 0.7715, 0.481, 0.9979], ["O", 0.4183, 0.7232, 0.6895], ["Ti", 0.7184, 0.8537, 0.6853], ["Ti", 0.2416, 0.9876, 0.5915], ["N", 0.2941, 0.453, 0.7227], ["O", 0.8375, 0.4708, 0.7684], ["Ti", 0.122, 0.6855, 0.8303], ["B", 0.9238, 0.3735, 0.7636], ["B", 0.83, 0.8034, 0.7752], ["O", 0.0305, 0.5706, 0.857], ["O", 0.0128, 0.369, 0.8], ["O", 0.6886, 0.7187, 0.7224], ["O", 0.4852, 0.5739, 0.7614], ["N", 0.6704, 0.246, 0.8751], ["O", 0.3194, 0.1206, 0.5692], ["O", 0.4291, 0.2728, 0.9537], ["Ti", 0.9979, 0.2114, 0.7148], ["O", 0.7845, 0.6266, 0.5765], ["Ti", 0.5344, 0.9644, 0.7644], ["Ti", 0.7136, 0.485, 0.8109], ["O", 0.8797, 0.2558, 0.7535], ["O", 0.8608, 0.8852, 0.7424], ["N", 0.8069, 0.4173, 0.8546], ["B", 0.8899, 0.8992, 0.5195], ["O", 0.1187, 0.8071, 0.8768], ["Ti", 0.4236, 0.4765, 0.5599], ["Ti", 0.0641, 0.8935, 0.9237], ["O", 0.3028, 0.9195, 0.8387], ["O", 0.659, 0.1279, 0.584], ["O", 0.5131, 0.1104, 0.6489], ["Ti", 0.9862, 0.4148, 0.8564], ["O", 0.9559, 0.2363, 0.6602], ["O", 0.8878, 0.3569, 0.464], ["Ti", 0.5816, 0.1232, 0.854], ["O", 0.1024, 0.5925, 0.7689], ["O", 0.9996, 0.0493, 0.7026], ["Ti", 0.6314, 0.6488, 0.9195], ["O", 0.2973, 0.5524, 0.943], ["O", 0.4568, 0.2928, 0.7269], ["O", 0.4068, 0.3165, 0.568], ["O", 0.3705, 0.9098, 0.6339], ["O", 0.0146, 0.0124, 0.8835], ["Ti", 0.0482, 0.1808, 0.898], ["Ti", 0.9556, 0.589, 0.7378], ["Ti", 0.0687, 0.7546, 0.6512], ["O", 0.7585, 0.8356, 0.8099], ["O", 0.6321, 0.3349, 0.9528], ["O", 0.7812, 0.0066, 0.6547], ["O", 0.4612, 0.635, 0.6042], ["O", 0.1823, 0.9681, 0.9515], ["O", 0.3783, 0.8634, 0.985], ["O", 0.6729, 0.386, 0.711], ["Ti", 0.148, 0.9658, 0.8363], ["O", 0.5494, 0.0166, 0.5001], ["O", 0.9816, 0.5331, 0.507], ["O", 0.9699, 0.8725, 0.6339], ["O", 0.2624, 0.5164, 0.569], ["O", 0.8994, 0.2438, 0.8812], ["O", 0.3771, 0.8764, 0.4725], ["O", 0.5914, 0.1105, 0.7919], ["Ti", 0.1641, 0.433, 0.759], ["O", 0.9286, 0.9666, 0.4847], ["Ti", 0.6535, 0.6225, 0.6109], ["O", 0.1996, 0.8051, 0.6067], ["N", 0.0056, 0.4185, 0.599], ["B", 0.7019, 0.402, 0.6688], ["O", 0.8859, 0.3751, 0.979], ["O", 0.0786, 0.8315, 0.7975], ["O", 0.7354, 0.305, 0.6419], ["O", 0.9587, 0.8049, 0.5334], ["Ti", 0.6167, 0.2578, 0.7443], ["O", 0.2837, 0.2602, 0.5093], ["O", 0.1215, 0.8342, 0.7027], ["O", 0.3843, 0.9981, 0.7433], ["O", 0.3274, 0.1902, 0.7968], ["O", 0.7431, 0.5627, 0.9481], ["O", 0.2141, 0.6226, 0.6516], ["Ti", 0.525, 0.3346, 0.9078], ["Ti", 0.4179, 0.4284, 0.7659], ["Ti", 0.9628, 0.0448, 0.6374], ["O", 0.1142, 0.1137, 0.4694], ["O", 0.6711, 0.7724, 0.6378], ["Ti", 0.3936, 0.7788, 0.8374], ["O", 0.4631, 0.7144, 0.885], ["O", 0.4471, 0.4913, 0.5018], ["Ti", 0.1167, 0.7788, 0.5483], ["O", 0.5381, 0.5091, 0.9003], ["O", 0.0017, 0.4175, 0.726], ["O", 0.191, 0.1274, 0.8641], ["N", 0.5728, 0.9164, 0.7072], ["B", 0.335, 0.2282, 0.5482], ["O", 0.971, 0.8155, 0.9632], ["O", 0.7422, 0.9357, 0.945], ["O", 0.0442, 0.2039, 0.9563], ["O", 0.1667, 0.9349, 0.5426], ["O", 0.6878, 0.638, 0.8299], ["O", 0.0479, 0.6427, 0.5904], ["O", 0.6668, 0.1515, 0.7082], ["Ti", 0.9282, 0.5427, 0.5636], ["O", 0.5924, 0.6384, 0.4589], ["O", 0.6796, 0.4507, 0.502], ["O", 0.8006, 0.3953, 0.5617], ["Ti", 0.2915, 0.2615, 0.8505], ["Ti", 0.2997, 0.3051, 0.6892], ["O", 0.6233, 0.9842, 0.881], ["Ti", 0.5289, 0.7181, 0.7358], ["O", 0.4387, 0.1913, 0.8715], ["B", 0.6925, 0.438, 0.5458], ["O", 0.2371, 0.3659, 0.6415], ["O", 0.2017, 0.7165, 0.5035], ["Ti", 0.6758, 0.133, 0.6435], ["N", 0.1256, 0.0383, 0.7773], ["B", 0.7866, 0.2979, 0.8718], ["Ti", 0.16, 0.4988, 0.6129], ["O", 0.74, 0.1833, 0.4972], ["Ti", 0.3491, 0.7224, 0.637], ["O", 0.2768, 0.4035, 0.8027], ["B", 0.719, 0.7549, 0.8424], ["O", 0.6978, 0.517, 0.6526], ["O", 0.7856, 0.9354, 0.539], ["O", 0.5885, 0.3807, 0.7948], ["O", 0.302, 0.1292, 0.6886], ["O", 0.9672, 0.6497, 0.6841], ["Ti", 0.0387, 0.914, 0.7438], ["O", 0.6062, 0.1176, 0.9818], ["O", 0.9111, 0.1407, 0.5903], ["Ti", 0.3693, 0.5617, 0.8916], ["N", 0.4988, 0.8138, 0.7877], ["O", 0.8876, 0.6954, 0.7756], ["O", 0.1195, 0.3289, 0.8787], ["B", 0.6928, 0.9055, 0.9055], ["O", 0.1185, 0.6439, 0.9861], ["O", 0.6, 0.4763, 0.5729], ["Ti", 0.4252, 0.0064, 0.678], ["N", 0.7088, 0.7849, 0.8872], ["O", 0.1647, 0.2595, 0.73], ["O", 0.1233, 0.051, 0.6234], ["N", 0.2832, 0.6479, 0.8391], ["Ti", 0.259, 0.1119, 0.7529], ["Ti", 0.6845, 0.0646, 0.5304], ["O", 0.3618, 0.3974, 0.878], ["O", 0.5585, 0.7133, 0.9662], ["Ti", 0.8886, 0.2991, 0.6044]]}, "definitions": "The barrier for holes is the channel's valence edge less the insulator's, and that for electrons is the insulator's conduction edge less the channel's. By our own rule, the glass's valence edge passes over one filled level for every 20 anions, which in oxides usually puts it 0.2 to 0.7 eV under the highest, and with nitrogen can put it further. Its conduction edge passes over up to as many empty levels that are spread over fewer than ten atoms.", "notes_on_the_results": {"why_null": "Most of this design's stacks have no gap, so charge can cross their interfaces and pin the line-up. The mean barriers are left null, as are those of each stack with no gap."}, "run_times": ["r²SCAN and HSE06 on the channel's crystal in our DFT code (8 atoms): 40 s on 16 vCPUs (AMD EPYC).", "melt, quench and vibrations of the glass with PET-MAD, 6 runs (112 atoms): 1,031 to 2,638 s each on 4 vCPUs (AMD EPYC, Intel Xeon).", "r²SCAN relaxation of the glass in our DFT code, 6 runs (112 atoms): 287 to 1,018 s each on 16 vCPUs (AMD EPYC, Intel Xeon).", "levels of the glass in our DFT code, once with HSE06 and twice with dielectric-dependent PBE0, 6 runs (112 atoms): 287 to 1,979 s each on 16 vCPUs (AMD EPYC, Intel Xeon).", "melt and quench of the insulator on the channel with PET-MAD, 10 runs (230 atoms): 564 to 1,484 s each on 16 vCPUs (AMD EPYC, Intel Xeon).", "r²SCAN relaxation of the stack in our DFT code, 10 runs (230 atoms): 189 to 808 s each on 16 vCPUs (AMD EPYC, Intel Xeon)."]}